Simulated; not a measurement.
{"step": "IrH(CO)3* + H* → Ir(CO)3* + H2*", "face": "IrAl(110)", "about": "Part of a network of reactions for the thermal atomic layer deposition of IrAl on itself. The slab was cut from the crystal at rev-vdW-DF2's lattice (a = 3.006 Å), and is 6.5 Å thick, with its lowest 50% of atoms held and Al and Ir outermost. In rev-vdW-DF2 it had the lowest surface energy, by only 1 to 3%, of 8 endings of 5 low-index faces that aren't polar, each in its smallest cell, at chemical potentials midway between those of the film's equilibria with its two neighbouring solids. In rev-vdW-DF2's tests of this slab with Cl, CO and an adatom, a finer k-mesh than the energies' moved an energy of adsorption by up to 0.04 eV (2.2%), a wider cell (where the site was the same) by 0.02 eV (1.0%), and more held layers by 0.08 eV (4.1%), where the percentages are of those energies' mean size.", "method": "Plane-wave PAW DFT in our DFT code. rev-vdW-DF2 made the structures and vibrations, from starts that learned potentials proposed, and r²SCAN+rVV10, optB88-vdW and RPBE are single points on those structures. optB88-vdW is close kin to rev-vdW-DF2, so their agreement shows little, and RPBE has no dispersion, so it binds large fragments too weakly. A star marks what is adsorbed. Each fragment is alone in its cell on a clean face, where a film that grows is crowded and rough. Energies are electronic, with no zero-point energy unless they say so. The slab is Al32Ir32, with its lowest 32 atoms held, in a cell of 1.02 nm² by 27.5 Å, with a dipole correction. Its k-mesh is 2×2 shifted for structures and 3×3 for energies, which are extrapolated from a Gaussian smearing of 0.2 eV. Each energy had a search for lower electronic states. rev-vdW-DF2's also tested for a magnet, and the other methods have spin only where it found one. Wavenumbers are with the slab held still, so by the reduced mass the stretch of a bond to one of its atoms is too low, by up to about half where that atom is much the lighter. Reactants and products are each at their lowest found, and apart, from runs that aren't among those timed here. For a metal complex that any cycle doses, a whole silane, H2, O2, O3 and N2O, that is only among the forms in which it lands from the gas. Atoms count as bonded within 1.22 times the sum of their covalent radii plus 0.1 Å, and hollows of different stacking aren't told apart.", "search": "The learned potential PET-MAD began 36 scans and 80 guesses with the bonds half made, and refined the lowest. Another learned potential climbed from 32 copies of the lowest tops. DFT tried 2 of the lowest paths, and a lower one may exist. Moves between sites and conformers are taken to be faster than the step. One calculator jumped between all these structures, which is the likely cause of any warning on its trajectory's energy.", "known_errors": ["Against 15 barriers of small molecules on Ru, Rh, Ir and NiAl, derived from measurements (three are those of functionals that match molecular beams, one of them RPBE), the mean absolute error was 0.41 eV (46% of the mean size) in rev-vdW-DF2, 0.50 (55%) in r²SCAN+rVV10, 0.35 (39%) in optB88-vdW and 0.16 (18%) in RPBE. On average rev-vdW-DF2 put the 7 from the gas 0.56 eV (77%) too low, the 5 splittings on the surface 0.29 eV (31%) too low and the 3 recombinations 0.28 eV (22%) too high. In rev-vdW-DF2, 29 differences between them of over 0.2 eV (0.87 on average) were 58% off, and 86% had the right sign. So rev-vdW-DF2 missed our pass mark (0.2 eV and 25%, with differences under 50% off and 85% right in sign). RPBE met it. Trends between faces are barely tested. No measured case had a halogen, a precursor or a large ligand, or was on Mo or a silicide.", "In all 26 whole reactions that were checked against tabulated enthalpies (of metal halides, carbonyls and RuO₄), all four methods put the way from the gaseous precursor to the film too far uphill, by a mean 1.6 to 1.9 eV a molecule (47% to 57% of the mean size). Their spread doesn't show this error, and how it's shared among the steps is unknown.", "A random 162 steps were searched again on PET-MAD alone, about three times as hard and from another seed. In rev-vdW-DF2 its top was over 0.1 eV lower (about 14% of a typical barrier) in 24, and that much higher in 11. Only 10 of the lower ones were converged saddles that lead to the products, and those were at most 0.5 eV lower.", "As a test of the program alone, VASP made r²SCAN+rVV10 single points on the same structures for 1099 steps of smaller fragments without spin. Its barriers differed from our DFT code's by a mean 0.004 eV (0.6% of their mean size), and by at most 0.03."], "outcome": "On the lowest proposed path DFT couldn't converge this step's saddle, so the barrier is only an estimate, which may be too high or too low. The top is no stationary point: DFT relaxed it with its reacting coordinates held where PET-MAD's path was highest, and with springs on any other bond within the adsorbate that was about to part. ", "reaction_energy_eV": {"rev-vdW-DF2": 0.6, "r²SCAN+rVV10": 0.79, "optB88-vdW": 0.53, "RPBE": 0.52, "range": "0.27 eV, 44% of their mean size (0.26 eV without RPBE)", "signs": "agree"}, "in_rev-vdW-DF2": {"apart": {"IrH(CO)3*": "Ir to 2 Al and 2 Ir; C to 1 Ir; H to 1 Ir", "H*": "H to 1 Ir", "Ir(CO)3*": "Ir to 2 Al and 2 Ir; C to 1 Ir (×2)", "H2*": "no bond to the slab"}, "at_the_top": {"bonds_to_the_slab_Å": {"Ir1–Al(s)": [2.56], "Ir1–Ir(s)": [2.77, 2.85], "C2–Ir(s)": [2.04], "C6–Ir(s)": [2.04]}, "own_bonds_Å": {"Ir1–C2": 2.02, "C2–O3": 1.19, "Ir1–C4": 1.88, "C4–O5": 1.15, "Ir1–C6": 2.02, "C6–O7": 1.19, "H8–H9": 0.78}, "bader_charge_e": -0.82, "bader_charges_e": {"Ir1": 0.0, "C2": 0.77, "O3": -1.1, "C4": 0.95, "O5": -1.08, "C6": 0.78, "O7": -1.1, "H8": -0.01, "H9": -0.03}, "work_function_eV": {"clean": 5.22, "with_it": 5.87}, "d_band_centre_of_the_bonded_atoms_when_clean_eV": -1.69, "largest_move_of_a_slab_atom_Å": 0.21, "wavenumbers_cm-1": "109i 39 51 59 66 76 83 121 218 234 244 370 388 412 425 456 467 483 492 499 551 590 613 1756 1773 2016 3805", "structure_Å": "Ir1 0.00 0.00 2.11; C2 -1.85 -0.78 1.96; O3 -2.69 -1.00 2.77; C4 0.36 -0.48 3.89; O5 0.61 -0.80 4.97; C6 0.00 2.01 1.96; O7 -0.12 2.90 2.74; H8 1.99 0.72 2.66; H9 2.69 0.99 2.83; Al(s) 1.09 -0.86 -0.04; Ir(s) -1.63 -0.84 -0.07; Ir(s) 0.15 1.73 -0.05"}}, "run_times": ["a search for a fragment's poses with the learned potential PET-MAD (72 atoms): 539 s on 16 vCPUs (AMD EPYC).", "a search for a step's saddles with the learned potential PET-MAD (73 atoms): 2,729 s on 16 vCPUs (Intel Xeon).", "rev-vdW-DF2 search for a saddle and its ends in our DFT code, with the learned potential PET-MAD choosing the steps (73 atoms): 6,422 s on 16 vCPUs (Intel Xeon).", "rev-vdW-DF2 relaxation of a slab in our DFT code (64 atoms): 18 s on 16 vCPUs (AMD EPYC).", "rev-vdW-DF2 single point on a slab in our DFT code, with a search for lower electronic states, 3 runs (64 to 73 atoms): 29 to 557 s each on 16 vCPUs (AMD EPYC, Intel Xeon).", "r²SCAN+rVV10 single point on a slab in our DFT code, with a search for lower electronic states, 2 runs (64 to 73 atoms): 106 to 392 s each on 16 vCPUs (AMD EPYC, Intel Xeon).", "optB88-vdW single point on a slab in our DFT code, with a search for lower electronic states, 2 runs (64 to 73 atoms): 44 to 46 s each on 16 vCPUs (AMD EPYC).", "RPBE single point on a slab in our DFT code, with a search for lower electronic states, 2 runs (64 to 73 atoms): 38 to 41 s each on 16 vCPUs (AMD EPYC).", "searches for saddles and their ends with a learned potential, and not DFT (73 atoms): 42 s on one shared H100.", "rev-vdW-DF2 force constants of an adsorbate by finite differences in our DFT code, 2 runs (73 atoms): 318 to 951 s each on 16 vCPUs (AMD EPYC)."]}